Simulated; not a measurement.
{"formula": "HfTi2Mo", "space_group": "Immm", "property": "optical response and colour of a metal", "method": {"name": "r²SCAN", "program": "dft", "known_error": "In our tests on 21 metals, its reflectance near 633 nm missed the measured one by 4 percentage points in the median, but by 19 to 28 in copper, TiN and AuAl₂, and in an earlier test by 38 in VN."}, "notes": ["The spectrum is that of independent particles, without local fields or spin–orbit coupling. The free electrons' damping isn't calculated, but taken as 0.1 eV. The transitions between bands are smeared by 0.1 eV, and their lifetimes, which would smooth peaks and dips, are left out.", "A reflectance is a flat surface's at normal incidence, and the colour is that of its mirror reflection in daylight. They and ε are means over polarisations. The film is free-standing and has that mean ε, and the sunlight is AM1.5G. The sphere is far smaller than the wavelength, and a value for a range is a mean over photon energy. The dip is the lowest clear local minimum from 390 to 750 nm, and its place is only rough.", "The lowest plasmon is taken as the first energy at which ε₁ rises through zero with an ε₂ under 2, or under 5 if that zero is sharp. The strongest peak of energy loss can lie far higher. Over 8 eV ε₁ often grazes zero, so the plasmon can be many eV wide, and another zero could have counted. Its energy hasn't been tested against measurement."], "structure": {"cell": {"a": 3.247, "b": 4.717, "c": 9.368}, "sites": [["Hf", "2a", 0, 0, 0], ["Ti", "4j", 0.5, 0, 0.2804], ["Mo", "2c", 0.5, 0.5, 0]], "relaxed_in": "r²SCAN", "starting_structure": "a calculated one from the Alexandria database"}, "values": {"unscreened_plasma_energy_of_free_electrons_eV": 4.2, "least_unscreened_plasma_energy_over_polarisations_eV": 3.32, "polarisation_of_plasmon_and_onset": "along a", "lowest_plasmon_eV": 13.75, "interband_onset_eV": null, "reflectance_percent": {"450 nm": 54, "550 nm": 55, "633 nm": 52, "650 nm": 53}, "permittivity_at_633_nm": {"ε1": 4.0, "ε2": 22}, "dip_in_reflectance": {"wavelength_nm": 390, "reflectance_percent": 51}, "interband_ε2": {"0.5 eV": 76, "0.75 eV": 45, "1 eV": 40, "1.25 eV": 32, "1.5 eV": 24, "2 eV": 22, "3 eV": 18, "5 eV": 9.7}, "colour_CIELAB": {"L*": 79, "a*": -2, "b*": 1, "C*": 2}, "sunlight_absorbed_by_an_opaque_piece_percent": 41, "daylight_through_a_10_nm_film_percent": 19, "width_of_hyperbolic_range_eV": 0.0, "absorption_of_a_small_sphere_in_water_um2_per_um3": {"400 to 700 nm": 12, "700 to 1350 nm": 5.0}, "mean_interband_ε2_from_800_to_2500_nm": 40}, "ground_state": {"method": "r²SCAN", "program": "dft", "energy_above_hull_meV_per_atom": 19, "magnetic_order": "none"}, "notes_on_the_results": {"notes": ["The free electrons' plasma energy is 4.20 eV (4.8 along a, 4.4 along b and 3.3 along c). The plasmon is given for light polarised along a, where the crystal conducts best. That polarisation's ε₁ first rises through zero at 1.58 eV, but with an ε₂ of 20 that is too damped to count as a plasmon. The lowest zero that is sharp, or has little loss, is the plasmon at 13.75 eV.", "For light polarised along a, the ε₂ of the transitions between bands is already over 1 at 0.3 eV, the lowest energy that is looked at, so no onset is given. A clear window, in which it stays under 1 just above the plasmon, is looked for only where the plasmon lies under 5 eV.", "At 633 nm, depending on the polarisation, it reflects 51% along a, 51% along b and 55% along c, a contrast of 4 points.", "The absorption of a small sphere of it in water has no strong, clear peak between 0.5 and 5 eV, but rises to 49 μm² per μm³ by 5 eV. The sphere's plasmon needs ε₁ near −3.5 and a small ε₂.", "From 2.44 eV to 3.17 eV, ε₁ is negative for one polarisation and positive for another, and that is the widest of several such stretches. But to count as hyperbolic it has to be larger in size than ε₂ in both, and no such range is 0.05 eV wide. Within that stretch it comes nearest at 2.76 eV, where ε is −1.4 + 20i along a, −1.7 + 19i along b and 3.6 + 20i along c."]}, "run_times": {"this_property": ["r²SCAN single point with independent-particle optics (4 atoms, 960 k-points, 480-point k-mesh for the optics, 76 bands, k·p interpolation between the k-points): 51 s on 4 vCPUs (AMD EPYC)."]}}